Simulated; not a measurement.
{"step": "MoO(OH)Br2* → MoO2Br2* + H*", "face": "tetragonal MoSi₂(112)", "about": "Part of a network of reactions for the thermal atomic layer deposition of MoSi2 on itself. The slab was cut from the crystal at rev-vdW-DF2's lattice (a = 3.215, c = 7.867 Å), and is 8.3 Å thick, with its lowest 57% of atoms held and Si outermost. In rev-vdW-DF2 it had the lowest surface energy of 19 endings of 9 low-index faces that aren't polar, each in its smallest cell, at chemical potentials midway between those of the film's equilibria with its two neighbouring solids. In rev-vdW-DF2's tests of this slab with Cl, CO and an adatom, a finer k-mesh than the energies' moved an energy of adsorption by up to 0.02 eV (1.8%), a wider cell (where the site was the same) by 0.03 eV (2.3%), and more held layers by 0.09 eV (7.4%), where the percentages are of those energies' mean size. Its outer atoms shift off their symmetric places, in patterns that lie within 0.02 eV a cell of one another. The film is taken to be this form of the crystal, though it may grow in another, or be amorphous.", "method": "Plane-wave PAW DFT in our DFT code. rev-vdW-DF2 made the structures and vibrations, from starts that learned potentials proposed, and r²SCAN+rVV10, optB88-vdW and RPBE are single points on those structures. optB88-vdW is close kin to rev-vdW-DF2, so their agreement shows little, and RPBE has no dispersion, so it binds large fragments too weakly. A star marks what is adsorbed. Each fragment is alone in its cell on a clean face, where a film that grows is crowded and rough. Energies are electronic, with no zero-point energy unless they say so. The slab is Mo24Si60, with its lowest 48 atoms held, in a cell of 1.24 nm² by 25 Å, with a dipole correction. Its k-mesh is 2×2 shifted for structures and 3×3 for energies, which are extrapolated from a Gaussian smearing of 0.2 eV. Each energy had a search for lower electronic states. rev-vdW-DF2's also tested for a magnet, and the other methods have spin only where it found one. Wavenumbers are with the slab held still, so by the reduced mass the stretch of a bond to one of its atoms is too low, by up to about half where that atom is much the lighter. Reactants and products are each at their lowest found, and apart, from runs that aren't among those timed here. For a metal complex that any cycle doses, a whole silane, H2, O2, O3 and N2O, that is only among the forms in which it lands from the gas. Atoms count as bonded within 1.22 times the sum of their covalent radii plus 0.1 Å, and hollows of different stacking aren't told apart.", "search": "The learned potential PET-MAD began 18 scans and 40 guesses with the bonds half made, and refined the lowest, which it also tried at 24 other places. Another learned potential climbed from 32 copies of the lowest tops. A second search began from a low pose of MoO(OH)Br2* that DFT had relaxed. DFT tried 4 of the lowest paths, and a lower one may exist. Moves between sites and conformers are taken to be faster than the step. One calculator jumped between all these structures, which is the likely cause of any warning on its trajectory's energy.", "known_errors": ["Against 15 barriers of small molecules on Ru, Rh, Ir and NiAl, derived from measurements (three are those of functionals that match molecular beams, one of them RPBE), the mean absolute error was 0.41 eV (46% of the mean size) in rev-vdW-DF2, 0.50 (55%) in r²SCAN+rVV10, 0.35 (39%) in optB88-vdW and 0.16 (18%) in RPBE. On average rev-vdW-DF2 put the 7 from the gas 0.56 eV (77%) too low, the 5 splittings on the surface 0.29 eV (31%) too low and the 3 recombinations 0.28 eV (22%) too high. In rev-vdW-DF2, 29 differences between them of over 0.2 eV (0.87 on average) were 58% off, and 86% had the right sign. So rev-vdW-DF2 missed our pass mark (0.2 eV and 25%, with differences under 50% off and 85% right in sign). RPBE met it. Trends between faces are barely tested. No measured case had a halogen, a precursor or a large ligand, or was on Mo or a silicide.", "In all 26 whole reactions that were checked against tabulated enthalpies (of metal halides, carbonyls and RuO₄), all four methods put the way from the gaseous precursor to the film too far uphill, by a mean 1.6 to 1.9 eV a molecule (47% to 57% of the mean size). Their spread doesn't show this error, and how it's shared among the steps is unknown.", "A random 162 steps were searched again on PET-MAD alone, about three times as hard and from another seed. In rev-vdW-DF2 its top was over 0.1 eV lower (about 14% of a typical barrier) in 24, and that much higher in 11. Only 10 of the lower ones were converged saddles that lead to the products, and those were at most 0.5 eV lower.", "As a test of the program alone, VASP made r²SCAN+rVV10 single points on the same structures for 1099 steps of smaller fragments without spin. Its barriers differed from our DFT code's by a mean 0.004 eV (0.6% of their mean size), and by at most 0.03."], "outcome": "The top is a saddle that was converged on DFT's forces, with a negative curvature along its mode. DFT relaxations from its two sides gave the structures before and after it. Those could stop at 0.05 eV/Å, so either may be a shelf and no true minimum. The saddle's mode hardly changes the reacting O–H distance, so it's mainly another motion, such as a turn, a slide or an approach to the slab.", "top_above_the_reactants_eV": {"rev-vdW-DF2": 1.16, "r²SCAN+rVV10": 1.33, "optB88-vdW": 1.2, "RPBE": 1.16, "range": "0.17 eV, 14% of their mean size (0.17 eV without RPBE)"}, "reaction_energy_eV": {"rev-vdW-DF2": -0.13, "r²SCAN+rVV10": 0.04, "optB88-vdW": -0.26, "RPBE": -0.23, "range": "0.30 eV, 182% of their mean size (0.30 eV without RPBE)", "signs": "differ"}, "rates": {"about": "By transition-state theory, at kT/h over the highest in free energy of the top and the two sides, with no tunnelling, diffusion or count of equivalent paths. Where two fragments meet, a constant is per site, and is to be multiplied by both coverages. The adsorbate's atoms vibrate harmonically on a rigid slab, with imaginary modes and those under 50 cm⁻¹ raised to that, which understates the entropy of what is loosely bound.", "°C": [200, 300, 400], "forward": {"rev-vdW-DF2_zero_point_change_to_the_top_eV": -0.19, "rev-vdW-DF2_prefactor_over_the_top_at_300_°C_per_s": "8.1e+12", "log10_rate_constant_per_s": {"rev-vdW-DF2": [2.5, 4.4, 5.7], "r²SCAN+rVV10": [0.7, 2.9, 4.4], "optB88-vdW": [2.1, 4.1, 5.4], "RPBE": [2.6, 4.4, 5.7], "range": [1.9, 1.5, 1.3], "range_without_RPBE": [1.8, 1.5, 1.3]}}, "backward": {"rev-vdW-DF2_zero_point_change_to_the_top_eV": -0.09, "rev-vdW-DF2_prefactor_over_the_top_at_300_°C_per_s": "5.4e+12", "log10_rate_constant_per_s": {"rev-vdW-DF2": [0.0, 2.2, 3.8], "r²SCAN+rVV10": [-0.1, 2.2, 3.8], "optB88-vdW": [-1.8, 0.7, 2.6], "RPBE": [-1.1, 1.4, 3.1], "range": [1.8, 1.5, 1.2], "range_without_RPBE": [1.8, 1.5, 1.2]}}}, "in_rev-vdW-DF2": {"apart": {"MoO(OH)Br2*": "Mo to 2 Mo and 5 Si; Br to 1 Si; O to 1 Si; O to 1 Mo and 1 Si", "MoO2Br2*": "Mo to 1 Mo and 3 Si; Br to 1 Si; O to 1 Si (×2)", "H*": "H to 1 Si"}, "along_the_path": {"before": {"eV_against_the_top_on_the_structures_mesh": -1.11, "parting_O4–H5_Å": 0.99, "bonded": "Mo to 2 Mo and 5 Si; Br to 1 Si; O to 1 Si; O to 1 Mo and 1 Si"}, "top": {"eV_against_the_top_on_the_structures_mesh": 0.0, "parting_O4–H5_Å": 2.51, "bonded": "Mo to 2 Mo and 5 Si; Br to 1 Si; O to 1 Si; O to 1 Mo and 1 Si"}, "after": {"eV_against_the_top_on_the_structures_mesh": -1.3, "parting_O4–H5_Å": 2.33, "bonded": "Mo to 2 Mo and 5 Si; Br to 1 Si (×2); O to 1 Si; H to 1 Mo; O to 1 Mo and 1 Si"}}, "at_the_top": {"bonds_to_the_slab_Å": {"Mo1–Si(s)": [2.51, 2.58, 2.61, 2.63, 2.76], "Mo1–Mo(s)": [3.12, 3.14], "Br3–Si(s)": [2.37], "O4–Si(s)": [1.68], "O6–Si(s)": [1.7], "O6–Mo(s)": [2.2]}, "own_bonds_Å": {"Mo1–Br2": 3.03, "Mo1–Br3": 2.79, "Mo1–O4": 2.0, "Br2–H5": 1.61, "Mo1–O6": 2.09}, "bader_charge_e": -2.51, "bader_charges_e": {"Mo1": 0.94, "Br2": -0.27, "Br3": -0.54, "O4": -1.32, "H5": 0.05, "O6": -1.37}, "work_function_eV": {"clean": 4.58, "with_it": 4.97}, "d_band_centre_of_the_bonded_atoms_when_clean_eV": -0.28, "largest_move_of_a_slab_atom_Å": 0.84, "wavenumbers_cm-1": "192i 23 51 53 73 133 150 156 194 247 311 367 424 429 575 629 661 904", "structure_Å": "Mo1 0.00 0.00 0.74; Br2 2.25 0.35 2.74; Br3 -2.05 0.73 2.49; O4 0.22 -1.77 1.63; H5 2.17 -0.24 1.24; O6 0.59 1.99 0.52; Si(s) -0.01 -0.02 -1.77; Mo(s) 2.37 -0.80 -1.13; Mo(s) -0.84 2.40 -1.10; Si(s) 1.90 1.58 -0.49; Si(s) -1.66 -1.61 -0.52; Si(s) 0.81 -2.38 0.18; Si(s) -2.42 0.76 0.15"}}, "notes": ["Past the top further bonds part, to give MoHO2Br* + Br*, so the path doesn't end at the equation's products, and any backward rate follows only from detailed balance."], "notes_on_the_results": {"doubts": ["The top moves an atom of the slab by 0.84 Å, so it doesn't simply lie on the face as that was cut."]}, "run_times": ["a search for a fragment's poses with the learned potential PET-MAD (90 atoms): 359 s on 16 vCPUs (AMD EPYC).", "a search for a step's saddles with the learned potential PET-MAD, 2 runs (90 atoms): 518 to 1,338 s each on 16 vCPUs (AMD EPYC).", "rev-vdW-DF2 search for a saddle and its ends in our DFT code, with the learned potential PET-MAD choosing the steps, 3 runs (90 atoms): 484 to 1,681 s each on 16 vCPUs (AMD EPYC).", "rev-vdW-DF2 relaxation of a slab in our DFT code (84 atoms): 23 s on 16 vCPUs (AMD EPYC).", "rev-vdW-DF2 single point on a slab in our DFT code, with a search for lower electronic states, 3 runs (84 to 90 atoms): 16 to 576 s each on 16 vCPUs (AMD EPYC, Intel Xeon).", "r²SCAN+rVV10 single point on a slab in our DFT code, with a search for lower electronic states, 2 runs (84 to 90 atoms): 92 to 113 s each on 16 vCPUs (AMD EPYC, Intel Xeon).", "optB88-vdW single point on a slab in our DFT code, with a search for lower electronic states, 2 runs (84 to 90 atoms): 29 to 97 s each on 16 vCPUs (AMD EPYC, Intel Xeon).", "RPBE single point on a slab in our DFT code, with a search for lower electronic states, 2 runs (84 to 90 atoms): 36 to 41 s each on 16 vCPUs (AMD EPYC).", "searches for saddles and their ends with a learned potential, and not DFT (90 atoms): 20 s on one shared H100.", "rev-vdW-DF2 force constants of an adsorbate by finite differences in our DFT code (90 atoms): 1,200 s on 16 vCPUs (Intel Xeon)."]}